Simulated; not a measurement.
{"material": "amorphous SiO₂/largely crystalline HfO₂ with an oxide layer of Te, at 10.9×10¹⁴ cations/cm²", "family": "thinner and thicker dipole layers between amorphous silica and largely crystalline hafnia", "design": {"dopant": "Te", "codopant": null, "share": 50, "cations": 12}, "added_cations_1e14_per_cm2": {"Te": 10.88}, "method": "Learned potentials made this structure. NEP89 quenched the two films, and PET-MAD relaxed them, and then, with every mass set to 25 u, melted the middle of the stack at 5000 K, held it at 3200 K for 4.5 ps, cooled it to 1400 K in 9 ps and then to 100 K, and relaxed it. r²SCAN at 500 eV (PAW, Γ point, dipole correction) then relaxed it for up to 12 steps, towards 0.12 eV/Å. Atoms tagged 0 stayed where the potentials put them, and those tagged 2 moved as one body. The undoped stacks' and crystalline oxides' values were calculated beforehand in the DFT code, with the same PAW files. A threshold shift is the vacuum step of a blank, which is the same stack with a layer of HfO₂, less this stack's. The blank's layer has as many cations as this one. What HSE06 adds to the blank is taken from a blank with eight. No cell was tested for whether bonds still join the silica to the hafnia.", "check_against_measurements": "At this dose the method failed its check. With La, Al and Y, mean shifts from the blank were 0.37 V off, where predicting no shift gives 0.29, though the three came out in the measured order. From the stack with no layer, which wasn't the check's zero, they were 0.20 V off. The measured values were interpolated or scaled from other doses, and the other elements and quantities are unchecked at this one. No measured shift was compared for Te.", "limits": "There is no silicon channel, gate metal or fixed charge, and the layer was put at the interface by hand. The potentials have no explicit long-range electrostatics. PET-MAD's energies favour large dipoles more than r²SCAN's do, so it probably exaggerates differences between layers. The slab's free faces can set its gap. The melt's height is fixed by an assumed volume for each oxide, which the added thickness mostly repeats.", "note": "This is one small glass. Its step scatters from glass to glass by 0.6 to 1.2 V, depending on the layer, so only the mean of many is a prediction. A state's shares are as the DFT code divides it among the atoms, and another division would give other shares.", "zero_of_the_shifts": "The blank only adds HfO₂ to HfO₂, which should shift nothing, yet its vacuum step lies 0.41 ± 0.05 V from that of the stack with no layer, for an unknown cause. So the zero of these shifts is unsure by about that much, and those from the blank were mostly more negative than the measured ones.", "threshold_shift_of_all_cells_V": {"mean": -0.941, "standard_error": 0.08, "cells": 128, "mean_from_the_stack_with_no_layer": -0.531}, "r2SCAN": {"vacuum_step_hafnia_less_silica_eV": 0.709, "slab_gap_eV": 2.524, "highest_filled_state_shares": {"O": 0.79, "Si": 0.0, "Hf": 0.04, "Te": 0.17}, "lowest_empty_state_shares": {"O": 0.48, "Si": 0.01, "Hf": 0.02, "Te": 0.49}, "threshold_shift_V": -2.365, "largest_force_left_eV_per_angstrom": 0.578, "dopants": {"Te": {"effective_coordination_number": 3.22, "oxygen_bond_angstrom": 1.918, "share_of_its_oxygens_on_Si": 0.19, "share_of_its_oxygens_on_Hf": 0.61}}, "Si_O_Si_bridges": 44, "oxygens_on_one_Si": 8, "O_O_bonds": 0}, "structure_from_the_learned_potentials": {"cell_angstrom": [10.5, 10.5, 32.0], "elements": "O Si O O Si O O O O O O O Si Si O O Si Si O O Si O O O O O O Si Si O Si Si O Si Si Si O Si O O O Si Si O O O O O Si Si O O Si Si O O O O O O Si O O O O Si O O O O Si O O O O Hf O O Hf O O O O O O O Hf O O O O O O Hf O O O O Hf O O O Hf Hf O O Hf Hf O O O O O O O O Hf O Hf O Hf Hf O Hf O Hf O Hf O Hf Hf O Hf O O Hf O Hf Hf O O Hf O Hf Te O O O O Te O Te O O O O O Te O Te O O O Te Te O O O Te Te O O O O Te O Te Te O O", "tags": "111010100010011100000100100111111011000101011111000100100001010010110010122222112211112221212122112212111122211111121222122221212111212122211211111111111111111111111111111111111111", "positions_angstrom": [[1.877, 4.57, 10.209], [2.095, 7.877, 12.056], [7.373, 1.149, 12.5], [10.174, 3.996, 5.35], [4.766, 2.472, 11.358], [6.128, 1.006, 5.828], [5.715, 1.676, 10.33], [4.032, 7.667, 8.452], [0.287, 7.834, 7.666], [8.171, 8.088, 8.016], [6.928, 9.355, 11.18], [9.475, 1.37, 5.742], [5.433, 10.312, 6.723], [2.998, 3.687, 9.462], [9.936, 8.464, 9.968], [9.36, 10.148, 11.753], [9.619, 8.668, 8.416], [2.504, 10.096, 6.984], [2.319, 4.42, 5.729], [2.261, 8.677, 6.182], [0.765, 8.012, 6.122], [6.879, 6.967, 10.096], [1.303, 0.606, 6.611], [10.314, 9.224, 5.511], [8.536, 7.584, 12.06], [5.412, 8.695, 6.405], [7.575, 3.194, 5.652], [1.697, 5.206, 13.479], [3.685, 10.257, 11.919], [4.218, 3.708, 10.496], [7.004, 7.757, 11.51], [7.871, 0.168, 11.304], [9.928, 4.098, 10.003], [4.936, 7.294, 7.147], [4.37, 3.686, 14.057], [0.632, 3.986, 11.055], [6.409, 2.52, 7.955], [6.594, 1.3, 9.016], [6.242, 6.45, 7.595], [0.786, 2.4, 11.434], [8.523, 5.543, 8.574], [9.725, 8.563, 11.57], [10.264, 0.127, 6.395], [7.978, 0.904, 9.834], [4.464, 2.62, 15.2], [2.429, 2.152, 9.217], [1.593, 4.551, 18.765], [5.032, 10.237, 13.051], [9.132, 2.937, 6.059], [0.816, 5.0, 5.983], [6.099, 10.469, 8.205], [2.381, 7.757, 10.46], [6.217, 2.586, 6.329], [9.75, 4.507, 8.448], [0.512, 4.763, 12.452], [9.269, 3.171, 7.663], [0.504, 5.069, 7.581], [4.152, 6.164, 6.271], [0.719, 6.55, 5.418], [4.263, 9.534, 10.535], [3.755, 4.588, 6.502], [2.823, 4.056, 13.613], [2.544, 9.824, 8.576], [3.454, 4.271, 8.065], [0.529, 8.108, 12.371], [7.463, 6.754, 8.587], [5.284, 3.13, 12.758], [5.099, 5.165, 14.381], [3.888, 0.28, 6.582], [4.923, 3.544, 6.003], [3.331, 8.683, 9.51], [9.679, 10.195, 7.858], [10.159, 3.41, 17.094], [2.781, 2.428, 24.63], [0.055, 2.42, 24.824], [4.185, 7.67, 25.12], [2.813, 0.672, 26.581], [8.065, 0.672, 26.581], [10.277, 5.277, 19.196], [4.226, 5.673, 19.35], [0.049, 5.917, 24.829], [8.059, 4.171, 26.595], [1.392, 3.644, 22.581], [8.048, 2.638, 21.815], [5.308, 9.413, 20.96], [4.328, 8.099, 23.067], [9.432, 4.167, 25.12], [2.809, 4.169, 26.59], [0.374, 0.665, 26.639], [5.224, 9.861, 15.964], [2.772, 5.914, 24.632], [6.653, 9.833, 18.658], [8.022, 5.915, 24.634], [7.873, 6.085, 22.475], [8.032, 2.431, 24.634], [0.056, 9.415, 24.821], [6.465, 4.596, 22.625], [1.508, 0.16, 22.63], [1.523, 2.42, 26.212], [8.062, 7.668, 26.585], [9.633, 0.788, 22.958], [5.62, 7.675, 26.65], [5.033, 0.396, 19.764], [7.733, 2.686, 19.812], [2.022, 1.946, 17.694], [9.502, 4.537, 22.959], [4.185, 4.171, 25.119], [6.774, 2.423, 26.217], [5.301, 9.419, 24.828], [2.705, 9.932, 18.097], [8.122, 9.291, 21.392], [3.537, 3.408, 20.395], [9.498, 7.539, 22.996], [4.33, 3.32, 22.687], [3.192, 6.673, 16.085], [0.37, 7.668, 26.644], [6.325, 2.438, 22.796], [5.625, 0.671, 26.642], [9.437, 7.666, 25.117], [5.618, 4.171, 26.648], [6.203, 9.242, 22.712], [4.191, 0.673, 25.116], [2.81, 7.668, 26.587], [6.769, 5.92, 26.22], [5.306, 2.424, 24.827], [10.053, 2.715, 22.07], [5.298, 5.923, 24.833], [10.245, 9.41, 22.388], [2.779, 9.418, 24.631], [1.205, 5.822, 22.622], [1.299, 0.508, 19.401], [6.855, 7.512, 23.238], [1.522, 9.415, 26.212], [8.87, 1.83, 15.596], [8.031, 9.418, 24.632], [2.709, 2.091, 22.069], [0.368, 4.167, 26.646], [9.442, 0.667, 25.114], [6.772, 9.42, 26.214], [3.968, 0.575, 22.974], [6.615, 0.599, 23.236], [1.518, 5.915, 26.216], [5.975, 1.833, 20.698], [4.676, 4.978, 21.406], [6.838, 9.021, 16.297], [4.719, 1.344, 17.928], [6.427, 4.297, 19.74], [8.484, 6.255, 20.231], [3.071, 5.815, 22.018], [1.381, 7.143, 16.039], [1.916, 10.381, 11.211], [8.444, 9.571, 19.543], [0.941, 1.926, 20.75], [8.675, 0.903, 19.711], [6.3, 7.271, 15.54], [5.953, 7.196, 12.61], [0.424, 6.621, 17.533], [0.168, 1.688, 16.315], [0.475, 6.021, 20.844], [3.343, 0.735, 16.852], [6.091, 6.549, 20.999], [0.189, 9.621, 20.377], [0.942, 5.607, 14.86], [4.844, 7.032, 14.263], [6.805, 6.101, 19.287], [9.538, 3.597, 20.068], [3.126, 0.758, 20.374], [1.41, 8.027, 22.73], [8.256, 3.68, 16.546], [2.92, 9.28, 22.368], [7.414, 2.562, 17.749], [7.403, 9.737, 14.538], [3.014, 8.992, 12.793], [3.654, 1.403, 11.825], [1.073, 1.063, 10.083], [10.398, 0.466, 17.709], [6.256, 0.775, 14.039], [3.386, 4.131, 18.627], [8.457, 5.108, 17.911], [2.49, 6.496, 12.841]]}, "structure_after_r2SCAN": {"cell_angstrom": [10.5, 10.5, 32.0], "elements": "O Si O O Si O O O O O O O Si Si O O Si Si O O Si O O O O O O Si Si O Si Si O Si Si Si O Si O O O Si Si O O O O O Si Si O O Si Si O O O O O O Si O O O O Si O O O O Si O O O O Hf O O Hf O O O O O O O Hf O O O O O O Hf O O O O Hf O O O Hf Hf O O Hf Hf O O O O O O O O Hf O Hf O Hf Hf O Hf O Hf O Hf O Hf Hf O Hf O O Hf O Hf Hf O O Hf O Hf Te O O O O Te O Te O O O O O Te O Te O O O Te Te O O O Te Te O O O O Te O Te Te O O", "tags": "111010100010011100000100100111111011000101011111000100100001010010110010122222112211112221212122112212111122211111121222122221212111212122211211111111111111111111111111111111111111", "positions_angstrom": [[1.931, 4.634, 10.227], [2.186, 8.021, 12.063], [7.504, 1.243, 12.347], [10.174, 3.996, 5.35], [4.8, 2.463, 11.359], [6.128, 1.006, 5.828], [5.723, 1.644, 10.322], [4.032, 7.667, 8.452], [0.287, 7.834, 7.666], [8.171, 8.088, 8.016], [7.105, 9.379, 11.044], [9.475, 1.37, 5.742], [5.433, 10.312, 6.723], [2.998, 3.694, 9.469], [9.999, 8.447, 9.945], [9.496, 10.24, 11.621], [9.619, 8.668, 8.416], [2.504, 10.096, 6.984], [2.319, 4.42, 5.729], [2.261, 8.677, 6.182], [0.765, 8.012, 6.122], [6.934, 6.965, 10.102], [1.303, 0.606, 6.611], [10.314, 9.224, 5.511], [8.667, 7.64, 12.037], [5.412, 8.695, 6.405], [7.575, 3.194, 5.652], [1.82, 5.359, 13.443], [3.998, 10.261, 11.93], [4.242, 3.672, 10.467], [7.134, 7.799, 11.487], [7.991, 0.231, 11.202], [9.989, 4.138, 10.004], [4.936, 7.294, 7.147], [4.448, 3.788, 13.968], [0.682, 4.08, 11.09], [6.409, 2.52, 7.955], [6.594, 1.3, 9.016], [6.242, 6.45, 7.595], [0.83, 2.506, 11.512], [8.523, 5.543, 8.574], [9.832, 8.64, 11.544], [10.264, 0.127, 6.395], [8.028, 0.97, 9.732], [4.449, 2.773, 15.164], [2.38, 2.19, 9.234], [2.25, 4.62, 18.046], [5.343, 10.251, 12.883], [9.132, 2.937, 6.059], [0.816, 5.0, 5.983], [6.099, 10.469, 8.205], [2.429, 7.822, 10.473], [6.217, 2.586, 6.329], [9.75, 4.507, 8.448], [0.586, 4.918, 12.462], [9.269, 3.171, 7.663], [0.504, 5.069, 7.581], [4.152, 6.164, 6.271], [0.719, 6.55, 5.418], [4.344, 9.557, 10.482], [3.755, 4.588, 6.502], [2.907, 4.17, 13.508], [2.544, 9.824, 8.576], [3.454, 4.271, 8.065], [0.626, 8.243, 12.393], [7.463, 6.754, 8.587], [5.33, 3.158, 12.711], [5.231, 5.213, 14.257], [3.888, 0.28, 6.582], [4.923, 3.544, 6.003], [3.356, 8.722, 9.499], [9.679, 10.195, 7.858], [10.893, 3.201, 16.336], [3.491, 2.296, 23.986], [0.765, 2.287, 24.181], [4.895, 7.537, 24.476], [3.523, 0.539, 25.937], [8.775, 0.539, 25.938], [10.938, 5.21, 18.66], [4.925, 5.594, 18.721], [0.759, 5.784, 24.185], [8.769, 4.038, 25.952], [2.097, 3.517, 21.961], [8.748, 2.469, 21.153], [6.209, 9.339, 20.279], [5.054, 8.007, 22.399], [10.142, 4.034, 24.477], [3.519, 4.036, 25.947], [1.084, 0.532, 25.996], [5.816, 9.604, 15.42], [3.482, 5.782, 23.989], [7.059, 9.489, 17.735], [8.732, 5.782, 23.991], [8.6, 5.948, 21.861], [8.742, 2.298, 23.991], [0.766, 9.282, 24.177], [7.177, 4.469, 21.951], [2.255, -0.046, 21.854], [2.233, 2.287, 25.569], [8.772, 7.535, 25.942], [10.398, 0.663, 22.326], [6.33, 7.542, 26.006], [5.761, 0.261, 19.066], [8.391, 2.574, 19.163], [2.668, 1.854, 17.152], [10.197, 4.401, 22.323], [4.895, 4.038, 24.476], [7.484, 2.29, 25.573], [6.012, 9.287, 24.184], [3.341, 9.847, 17.432], [8.985, 9.125, 20.851], [4.139, 3.37, 19.745], [10.277, 7.364, 22.382], [5.028, 3.207, 22.04], [3.591, 6.663, 15.99], [1.08, 7.535, 26.001], [7.018, 2.302, 22.145], [6.335, 0.538, 25.999], [10.147, 7.533, 24.473], [6.328, 4.038, 26.005], [6.945, 9.124, 22.109], [4.901, 0.54, 24.472], [3.52, 7.535, 25.944], [7.479, 5.787, 25.576], [6.016, 2.291, 24.184], [10.748, 2.591, 21.438], [6.008, 5.79, 24.19], [11.006, 9.269, 21.864], [3.489, 9.286, 23.988], [1.911, 5.697, 22.076], [2.066, 0.47, 18.712], [7.594, 7.384, 22.597], [2.232, 9.282, 25.569], [9.442, 1.616, 14.969], [8.741, 9.285, 23.989], [3.42, 1.985, 21.439], [1.078, 4.034, 26.003], [10.152, 0.534, 24.471], [7.482, 9.287, 25.571], [4.67, 0.435, 22.295], [7.351, 0.482, 22.6], [2.228, 5.782, 25.573], [6.615, 1.762, 20.007], [5.351, 4.873, 20.78], [7.46, 8.822, 16.02], [5.391, 1.248, 17.248], [7.142, 4.227, 19.09], [9.13, 6.173, 19.593], [3.772, 5.705, 21.411], [1.866, 7.37, 15.923], [1.847, 10.436, 11.089], [9.43, 9.37, 19.048], [1.635, 1.804, 20.12], [9.062, 0.68, 18.995], [6.529, 7.079, 15.541], [6.109, 7.285, 12.602], [0.963, 6.953, 17.45], [0.684, 1.424, 15.624], [1.136, 5.868, 20.317], [3.95, 0.752, 16.207], [6.739, 6.471, 20.374], [0.764, 9.556, 19.656], [1.186, 5.844, 14.858], [5.059, 7.095, 14.33], [7.425, 6.042, 18.684], [10.21, 3.465, 19.409], [3.885, 0.686, 19.698], [2.178, 7.903, 22.052], [9.035, 3.683, 15.894], [3.679, 9.106, 21.596], [8.146, 2.607, 17.093], [7.94, 9.766, 14.169], [3.112, 9.156, 12.763], [3.708, 1.364, 11.845], [0.974, 1.169, 10.126], [11.001, 0.321, 17.137], [6.637, 0.622, 13.99], [4.022, 4.095, 17.986], [9.291, 5.089, 17.171], [2.614, 6.642, 12.815]]}, "run_times": ["melt and quench of 2 cells with the learned potential PET-MAD, 64 runs (180 atoms): 2,871 to 10,060 s each on 4 vCPUs (AMD EPYC, Intel Xeon).", "r²SCAN relaxation, 128 runs (180 atoms): 181 to 1,734 s each on 16 vCPUs (AMD EPYC, Intel Xeon).", "HSE06 single point, 4 runs (180 atoms): 1,315 to 2,470 s each on 16 vCPUs (Intel Xeon)."]}